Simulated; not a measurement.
{"formula": "PH4I", "space_group": "P4/nmm", "property": "orbital make-up of the electronic states", "method": {"name": "r²SCAN+rVV10, with Löwdin's projections of the states", "program": "our DFT code", "known_error": "In our tests on 61 crystals, our DFT code and VASP agreed within 0.05 eV on a centre and 1 point on a share nine times in ten, but another choice of orbitals often changes a share by 10 to 60% of itself, and typically moves a centre by 0.1 eV, or by 0.3 for an early metal's d and 0.7 for a metal's p."}, "notes": ["Our DFT code projects the states on free atoms' orbitals, made orthogonal by Löwdin's method, and our own script averages over energy, so counts and shares are approximate.", "A shell's centre is the mean energy of the middle 80% of its filled states, over all its element's atoms, and its marks are the means around their 10% and 90% points. Its count includes its share of the bonds, so a formally empty shell has one too.", "Energies are from the valence-band top, and states are counted down to −12 eV, or −17 for P 3p and I 5p. A shell may have gaps between its marks, so its centre is a mean and needn't be a level. Weight in a distant band can pull a mark far out, and the centre too.", "The shares of the highest filled and the lowest empty state are means over any states that are degenerate with them. Those within 0.3 eV can differ, since a flatter band nearby can outweigh that state.", "The rest of the states lies in shells that aren't named, such as most elements' outer s, or in no orbital, as between the atoms.", "These states are calculated without spin–orbit coupling, which would split I 5p.", "The remaining notes are on the crystal's structure and ground state.", "In a crystal of molecules, the gap in r²SCAN+rVV10 was typically 35 to 45% narrower than by G₀W₀ in our tests.", "With spin–orbit coupling a gap in r²SCAN+rVV10 is usually too narrow, so it needn't be nearer the real one than the gap without."], "values": {"filled_shells": {"P 3p": {"electrons_per_atom": 3.1, "centre_eV": null, "lower_mark_eV": null, "upper_mark_eV": -4.6}, "H 1s": {"electrons_per_atom": 0.7, "centre_eV": -5.82, "lower_mark_eV": -6.2, "upper_mark_eV": -4.5}, "I 5p": {"electrons_per_atom": 5.7, "centre_eV": -0.62, "lower_mark_eV": -1.1, "upper_mark_eV": -0.2}}, "shares_within_0.3_eV_of_the_valence_band_top_percent": {"I 5p": 95, "H 1s": 2, "P 3p": 2, "the rest": 1}, "shares_within_0.3_eV_of_the_conduction_band_bottom_percent": {"H 1s": 37, "P 3p": 35, "I 5p": 1, "the rest": 27}, "shares_of_the_highest_filled_state_percent": {"I 5p": 96, "H 1s": 2, "the rest": 1}, "shares_of_the_lowest_empty_state_percent": {"P 3p": 38, "H 1s": 36, "the rest": 26}}, "structure": {"origin_choice": 2, "cell": {"a": 6.248, "c": 4.628}, "sites": [["P", "2a", 0.75, 0.25, 0], ["H", "8i", 0.25, 0.5674, 0.178], ["I", "2c", 0.25, 0.25, 0.6089]], "relaxed_in": "r²SCAN+rVV10", "starting_structure": "a calculated one from the Materials Project"}, "ground_state": {"method": "r²SCAN+rVV10", "program": "our DFT code", "energy_above_hull_meV_per_atom": 0, "magnetic_order": "none"}, "notes_on_the_results": {"notes": ["Part of P 3p lies far down, among the s bands, which pull its lower mark down to −6.2 eV, and can pull its centre too, which comes out at −5.82 eV, so neither is given as a value."]}, "run_times": {"this_property": ["Our DFT code, r²SCAN+rVV10 single point with density of states (12 atoms, 96 k-points, 972-point k-mesh for the density of states): 8 s on 16 vCPUs (AMD EPYC)."]}}